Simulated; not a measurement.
{"formula": "LaNi2Zn9", "space_group": "I4_1/amd", "property": "electric field gradients and quadrupole couplings", "method": {"name": "r²SCAN", "program": "our DFT code", "known_error": "In our tests on 74 crystals, 83 quadrupole couplings of various elements lay typically 10% from the measured ones, and within 25% four times in five, though small ones can be far off."}, "notes": ["The gradients are for atoms at rest. Vzz is the tensor's principal value of largest size. A coupling is the size of eQVzz/h, for the isotope's tabulated quadrupole moment Q (Stone, IAEA, INDC(NDS)-0833, 2021). A site's number counts its element's sites in the structure's order.", "The gradient at Ni is less sure than the known error says. In our repeats of gradients over 0.3 × 10²¹ V/m² that passed our other checks, our DFT code's and VASP's sizes differed by over a quarter at 17 of 48 sites of Ni and 12 of 44 of Ir, against 4% of all others."], "caution": "Some of these results are doubtful; see the notes after them.", "values": {"sites": {"La": {"Vzz_1e21_V_per_m2": -1.08, "asymmetry": 0.0, "Vzz_axis": "along c (towards a neighbouring Zn)", "isotope": "139La", "quadrupole_coupling_size_MHz": 5.36, "highest_NQR_line_MHz": 1.15}, "Ni": {"Vzz_1e21_V_per_m2": 2.32, "asymmetry": 0.01, "isotope": "61Ni", "quadrupole_coupling_size_MHz": 9.1, "highest_NQR_line_MHz": 4.55}, "Zn1": {"Vzz_1e21_V_per_m2": 1.79, "asymmetry": 0.0, "isotope": "67Zn", "quadrupole_coupling_size_MHz": 5.27, "highest_NQR_line_MHz": 1.58}, "Zn2": {"Vzz_1e21_V_per_m2": -3.95, "asymmetry": 0.61, "isotope": "67Zn", "quadrupole_coupling_size_MHz": 11.7, "highest_NQR_line_MHz": 3.29}}}, "structure": {"origin_choice": 2, "cell": {"a": 10.347, "c": 6.727}, "sites": [["La", "4a", 0, 0.75, 0.125], ["Ni", "8d", 0, 0, 0.5], ["Zn", "4b", 0, 0.25, 0.375], ["Zn", "32i", 0.1231, 0.0456, 0.1917]], "relaxed_in": "r²SCAN", "starting_structure": "a calculated one from the Alexandria database"}, "ground_state": {"method": "r²SCAN", "program": "our DFT code", "energy_above_hull_meV_per_atom": 0, "magnetic_order": "none"}, "notes_on_the_results": {"notes": ["At La, a coarser mesh of k-points changes the gradient by 5%.", "At Ni, Zn1 and Zn2, a coarser mesh of k-points may change the gradient by up to a quarter, or by 0.04 × 10²¹ V/m² where it is small."]}, "run_times": {"this_property": ["Our DFT code, r²SCAN single point with electric field gradients, 2 runs (24 atoms): 15 s (256 k-points) and 26 s (640 k-points) on 16 vCPUs (AMD EPYC)."]}}